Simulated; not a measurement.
{"film": "amorphous InGaZnO₄ (cooled at 270 K/ps)", "defect": "one added H", "method": "Plane-wave PAW DFT in our DFT code, at the one k-point (¼, ¼, ¼) and at the film's own fixed lattice. r²SCAN found the structures, with the middle of a smooth cutoff at 330 eV in the searches and then at 540 eV. HSE06, DD-PBE0 and HISS are single points at those structures, at 510 eV. DD-PBE0 has 1/ε∞ = 0.279 of exact exchange, by the film's calculated ε∞, and HISS is a double range-separated hybrid. An even number of electrons was relaxed without spin, and then tested for a lower magnetic state in r²SCAN, but in the hybrids only at saddles with a narrow gap. \"HSE06, relaxed\" is no single point, but has each structure converged again in HSE06. At each charge DFT relaxed starting structures about the site, and for a full shell that stayed there a learned potential proposed more. The lowest form at the site was taken, which needn't be the lowest in the cell. Where hops were searched, it then settled, step by step, into any lower minimum that it reaches with its electrons kept, either over less than 0.2 eV or, if that minimum is no hop away, by a way no higher than its lowest hop. Values are for the settled form unless they say otherwise. H was searched throughout one sphere, of radius 3.5 Å about an O, so its forms lie at different places. At +1 it's a hydroxyl. At −1 it was searched as H⁻ on metal, and separately as a hydroxyl beside two electrons that metals trap within 4.2 Å of the H, and a level takes the lower of those in each method unless it says otherwise. That second search mostly began by drawing two metals together as the O between them made way. It had no learned potential, hops or settling, so how fast its form arises is unknown, and charge 0 wasn't started from it. A formation energy has the Fermi level at the conduction edge, counts O from ½O₂ and H from ½H₂ at rest, and has Kumagai and Oba's correction for a charge's images. A level (q/q′) is the Fermi level at which those charges tie. Levels are counted from the same method's conduction edge in the perfect cell, with its atoms at rest, so a negative one is in the gap and a positive one in the band. A hop moves an O or H by over 1.5 Å to another site, or changes what an H is bonded to. It keeps any trapped electrons at every minimum and saddle on its way, and in r²SCAN has a barrier back of at least 0.15 eV. Its barrier is r²SCAN's highest saddle over the start, with no zero-point energy or correction for images. Where it has several, those within 0.1 eV of that one were tested too, and some lower ones, as where its prefactor is large. Its rate adds the waiting time over any of them that lengthens the wait by a quarter or more in some method. An untested one may still be the slowest. A rate is along that one way, and counts no time in any minimum but the start. A hop's end may fall further. A single hop may be undone, so these aren't the activation energies of diffusion. Rates are from harmonic transition-state theory with quantum modes and no thermal expansion, times Skodje and Truhlar's tunnelling factor for a parabolic barrier. A prefactor is one saddle's rate divided by exp(−barrier/kT), so it includes the zero-point energy, which the barrier leaves out. Every method's rate has r²SCAN's prefactor, in which any other mode within 15 cm⁻¹ of zero counts as 15. A site that has no such form, as one that traps nothing, has no value. A hop is a site's lowest of its sort in r²SCAN, even where the defect would sooner ionise. A site has no value where none of that sort was converged, and may have none where its search suggests a lower one, so those that have one needn't be typical. Nor has it one in a method in which the hop is shallow, with a filled level at its start or a counted saddle over the conduction edge or within 0.3 eV of it. Two sites of a cell that give the same values, as where they lead to one form, count once. Each quantity is over the sites that have it in all the methods shown, and a method that lacks over a fifth of its sites isn't shown. Sites are grouped by the metals about the vacant site, the hydroxyl's O or the hydride, and for a level about the O that was taken out.", "film's_making": "The film is modelled by 8 cubic, periodic and stoichiometric cells of 168 atoms, with no surface and no hydrogen of their own. A learned potential cooled each from a melt, at 270 K/ps from 1,900 to 700 K, at no pressure. r²SCAN relaxed the cells to zero pressure, though a cube keeps a shear stress of about 1 GPa, and aged them: it put a vacancy (neutral, and +2) or a proton at each O, or a hydride beside each metal atom, relaxed, undid that and relaxed again, and kept any form that was over 0.04 eV lower with no O–O or metal–metal bond. A wider search can still find lower ones. A sputtered or ALD film isn't made so, and its structure may differ.", "known_errors": {"levels": "At 34 sites r²SCAN's search was repeated with twice the effort and another seed. Of their 60 forms, 49 kept their energy within 0.05 eV. Seven came out lower, by up to 0.4 eV (about 30% of r²SCAN's gap), and four higher, by up to 0.75. Forms in five compositions were relaxed again in cells eight times as large, in r²SCAN at the lower cutoff and with no new search. Some bare vacancies then gave their electrons to the band, and fell by 0.4 to 1.5 eV (30% of r²SCAN's gap or more), so the small cell can hold forms that a film wouldn't. They were all three neutral ones whose filled level lay within 0.3 eV of the conduction edge, three of 13 from there to 0.7, and seven of nine at +1 within 0.6, but none of 13 deeper forms. With electrons kept at the defect, 39 levels moved by 0.05 eV (root mean square; 4% of that gap), and 81 formation energies by 0.06, but 20 others, in which more than five atoms move over 0.5 Å, by 0.18 (15%). At the same structures, 16 r²SCAN levels differed in VASP by 0.04 eV, and 40 formation energies by 0.07 (root mean squares; 3 and 5% of the gap). From each method's conduction edge, 29 levels lay on average 0.57 eV higher in r²SCAN than in the RPA with G₀W₀'s edge, and 0.40 higher in HSE06 (19 and 14% of G₀W₀'s gap). DD-PBE0's and HISS's differed from the RPA's by 2 and 5% of it (root mean squares), though their gaps are 17% wider. Those tests were made before the hydroxyl was searched at −1. With about twice the starts its energy stayed within 0.05 eV at 17 of 24 sites, fell at six, by up to 0.3 eV (about 25% of r²SCAN's gap), and rose at one, by 0.4. A site then also starts from the whole cell's other minima, which lowered about one in eight, by a median of 0.3 eV and up to 1.2. Others may be missed by as much. In cells eight times as large, 20 forms with two electrons trapped beside one H were relaxed again too. Five of the nine whose filled level lay over r²SCAN's conduction edge or within 0.3 eV of it gave them to the band, but none of 11 deeper ones. With their electrons kept, their levels moved by 0.05 eV (root mean square; 3% of r²SCAN's gap). With the hydroxyl, 13 r²SCAN levels differed in VASP by 0.02 eV (2% of the gap), and 11 lay on average 0.57 eV over the RPA's, HSE06's 0.36 over, DD-PBE0's 0.04 under and HISS's 0.06 over (19, 12, 1 and 2% of G₀W₀'s gap). The correction for images puts its whole charge at the H, which by a model of two point charges lowers its level by about 0.02 eV.", "hops": "At 34 sites r²SCAN's search was repeated with twice the effort and another seed. Of their 50 lowest barriers, 37 stayed within 0.05 eV. The rest moved by a median of 24%, and three several-fold, mostly as the defect began in another form. At the full cutoff and with opposite finite differences, 12 hops' r²SCAN prefactors moved by 0.08 of a decade (root mean square; 20%), but the harmonic approximation itself wasn't tested. Converged again in cells eight times as large, in r²SCAN at the lower cutoff, 61 barriers moved by 0.10 eV (root mean square; 12% of their mean), and most where the defect rearranges the film widely. Nine more had saddles whose filled level lay over r²SCAN's conduction edge or within 0.3 eV of it, and at least four of those ionised. Even with their electrons kept at the defect, the nine fell by 25% on average (17% in HSE06 at those structures), and two by over 75%. At the same structures, 31 r²SCAN barriers differed in VASP by 0.05 eV (root mean square; 6%). Against the RPA at the same structures, 36 barriers of defects with H were on average 12% lower in r²SCAN, and 7 to 8% in HSE06 and DD-PBE0, while HISS's scattered by 12%. For 24 of bare vacancies, the root mean square difference was 5% in HSE06 and DD-PBE0, 10% in r²SCAN and 14% in HISS. "}, "lab_check": {"levels": "We found no measured thermodynamic level or formation energy of this defect in an amorphous film, so those and their trends with composition are unchecked. r²SCAN and HSE06 make H a shallow donor in crystalline ZnO, In₂O₃ and β-Ga₂O₃, as H or muonium is observed to be, while DD-PBE0 and HISS put its (+1/−1) level 0.3 eV under β-Ga₂O₃'s conduction edge. In dense amorphous InGaZnO₄ each method makes the lowest H⁺ stabler than the lowest H⁻ up to the conduction edge, in all eight cells, and in HSE06 no neutral atom was stable at any of 58 sites, as measured carriers and muons imply. A hydroxyl beside two trapped electrons, which was searched after that check, is stabler than the cell's lowest H⁺ at the edge in one of them in DD-PBE0 and HISS, and in none in r²SCAN or HSE06. With no bar set, H⁻'s filled level there (at the 50 or so sites where it stood out from the valence band) was on average 27% shallower in HSE06 than a measured state that grows with H but may be OH's, and 3 to 6% deeper in HISS and DD-PBE0. Five of hydrogen's harmonic wavenumbers in crystalline ZnO and In₂O₃ were 5.3% from measured ones in r²SCAN (root mean square, with the stretches' anharmonicity taken out), which just misses our bar of 5%. HSE06's gap of amorphous InGaZnO₄ is 21% under measured ones, and DD-PBE0's and HISS's are 8 to 9% over.", "hops": "We found no measurement of single hops in a film, or of H⁻'s, so only H⁺'s long-range diffusion was tested. For H⁺ in crystalline In₂O₃, HSE06's diffusivity at 450 °C was 6 times the measured one, within our bar of 30 times, but its activation energy was 44% (0.21 eV) too high, which misses our bar of 25%. In amorphous InGaZnO₄, HSE06's diffusivity (a geometric mean of eight cells) was off from four measured ones by a factor of 12 (from the logarithms' root mean square), within the bar of 30, being about 12 times too low at 100 °C and 19 times too high at 400. Its activation energy was 54% (0.44 eV) over the slope through those four, which misses the bar of 25%, and the other methods' were 46 to 68% over. The search was widened after the first comparison, in which HSE06 had a factor of 14 and 61%. The four are from one study, by way of a later paper's figure, of films rich in H whose ratio we took to be 1:1:1, and don't lie on one line: deuterium's slope up to 200 °C is 0.89 eV, and H's from 300 °C is 1.29. In crystalline ZnO, where we set no bar as measured slopes disagree, HSE06's diffusivity at 300 °C was about 85 times two measured ones, which traps may lower. Models of films' anneals and transistors' drift that were built on like calculations have missed their tests against measurements."}, "density_g/cm³": 5.75, "sites": "32 in 8 cells, each chosen at random, apart from its cell's others", "of_which_are_in_a_lower_form_of_their_cell,_to_which_the_defect_led,_and_needn't_be_typical": 3, "mean_gap_eV": {"r²SCAN": 1.32}, "sites_that_trap_no_further_electrons_in_r²SCAN,_which_alone_searched_them": 0, "other_sites_by_their_stable_charge_at_the_conduction_edge,_before_any_hop": {"r²SCAN": {"+1": 32}}, "sites_whose_lowest_way_out_found_in_r²SCAN_is_to_ionise,_by_charge": {"−1": 6}, "the level (+1/−1) from the conduction edge, in eV": {"sites": 30, "mean": {"r²SCAN": 0.75}, "standard_deviation": {"r²SCAN": 0.21}, "least": {"r²SCAN": 0.35}, "most": {"r²SCAN": 1.14}, "note": "At 11 of those 30 sites it rests on a form that is shallow in r²SCAN, with a filled level over the conduction edge or within 0.3 eV of it, and half or more of such forms ionised in a larger cell."}, "the level (+1/−1) from the conduction edge once each charge has made the most downhill of its lowest few hops, if any, in eV": {"sites": 29, "mean": {"r²SCAN": 0.75}, "standard_deviation": {"r²SCAN": 0.2}, "least": {"r²SCAN": 0.35}, "most": {"r²SCAN": 1.14}, "note": "At 11 of those 29 sites it rests on a form that is shallow in r²SCAN, with a filled level over the conduction edge or within 0.3 eV of it, and half or more of such forms ionised in a larger cell."}, "the formation energy at charge +1, in eV": {"sites": 32, "mean": {"r²SCAN": -0.95}, "standard_deviation": {"r²SCAN": 0.24}, "least": {"r²SCAN": -1.54}, "most": {"r²SCAN": -0.52}}, "the formation energy at charge −1, in eV": {"sites": 30, "mean": {"r²SCAN": 0.57}, "standard_deviation": {"r²SCAN": 0.4}, "least": {"r²SCAN": -0.41}, "most": {"r²SCAN": 1.27}, "note": "At 11 of those 30 sites it rests on a form that is shallow in r²SCAN, with a filled level over the conduction edge or within 0.3 eV of it, and half or more of such forms ionised in a larger cell."}, "the trapped electrons' Kohn–Sham level, where it's the highest filled one, at charge −1, from the conduction edge, in eV": {"sites": 30, "mean": {"r²SCAN": -0.38}, "standard_deviation": {"r²SCAN": 0.34}, "least": {"r²SCAN": -1.04}, "most": {"r²SCAN": 0.25}, "note": "It leaves out any site whose level is buried in the valence band in one of these methods, and so may be too shallow. At 14 of those 30 sites it rests on a form that is shallow in r²SCAN, with a filled level over the conduction edge or within 0.3 eV of it, and half or more of such forms ionised in a larger cell."}, "the level (+1/−1) from the conduction edge with H⁻ alone at −1, in eV": {"sites": 31, "mean": {"r²SCAN": 0.99}, "standard_deviation": {"r²SCAN": 0.19}, "least": {"r²SCAN": 0.58}, "most": {"r²SCAN": 1.37}}, "the formation energy at charge −1 with H⁻ alone, in eV": {"sites": 31, "mean": {"r²SCAN": 1.03}, "standard_deviation": {"r²SCAN": 0.34}, "least": {"r²SCAN": 0.4}, "most": {"r²SCAN": 1.91}}, "the energy at charge −1 of the hydroxyl beside trapped electrons, over H⁻'s, in eV": {"sites": 29, "mean": {"r²SCAN": -0.43}, "standard_deviation": {"r²SCAN": 0.4}, "least": {"r²SCAN": -1.35}, "most": {"r²SCAN": 0.13}, "note": "At 14 of those 29 sites it rests on a form that is shallow in r²SCAN, with a filled level over the conduction edge or within 0.3 eV of it, and half or more of such forms ionised in a larger cell."}, "the highest filled Kohn–Sham level with over 8% on H, where that is near or over the valence edge, at charge −1, from the conduction edge, in eV": {"sites": 22, "note": "It leaves out any site whose level is buried in the valence band in one of these methods, and so may be too shallow."}, "log10 of the rate per second of the lowest hop found at charge +1 (the proton moves to another O), at 100 °C": {"sites": 28, "mean": {"r²SCAN": 5.5}, "standard_deviation": {"r²SCAN": 3.4}}, "log10 of the rate per second of the lowest hop found at charge +1 (the proton moves to another O), at 250 °C": {"sites": 28, "mean": {"r²SCAN": 7.6}, "standard_deviation": {"r²SCAN": 2.5}}, "log10 of the rate per second of the lowest hop found at charge +1 (the proton moves to another O), at 400 °C": {"sites": 28, "mean": {"r²SCAN": 8.8}, "standard_deviation": {"r²SCAN": 1.9}, "note": "At 1 of the 32 sites the hop is too fast for the theory in some method, and the mean takes its formula's rate all the same, up to kT/h."}, "log10 of the rate per second of the lowest hop found at charge −1 (H moves among the metals), at 100 °C": {"sites": 26, "mean": {"r²SCAN": 2.0}, "standard_deviation": {"r²SCAN": 4.7}}, "log10 of the rate per second of the lowest hop found at charge −1 (H moves among the metals), at 250 °C": {"sites": 26, "mean": {"r²SCAN": 5.2}, "standard_deviation": {"r²SCAN": 3.3}}, "log10 of the rate per second of the lowest hop found at charge −1 (H moves among the metals), at 400 °C": {"sites": 26, "mean": {"r²SCAN": 6.9}, "standard_deviation": {"r²SCAN": 2.6}}, "log10 of the rate per second of the lowest hop found at charge −1 (from H on metal to a hydroxyl), at 100 °C": {"sites": 14}, "log10 of the rate per second of the lowest hop found at charge −1 (from H on metal to a hydroxyl), at 250 °C": {"sites": 14}, "log10 of the rate per second of the lowest hop found at charge −1 (from H on metal to a hydroxyl), at 400 °C": {"sites": 14}}